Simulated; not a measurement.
{"formula": "HgInUBr6", "space_group": "P-31c", "property": "refractive index and optical absorption", "method": {"name": "r²SCAN+U by independent particles, moved to HSE06's gap, without excitons, local fields, phonons or spin–orbit coupling", "program": "dft", "known_error": "We have no test on magnets, and in our tests on 54 other crystals with direct gaps over 1.2 eV, it missed the refractive index measured below the gap by 3% on average."}, "notes": ["Spin–orbit coupling, which is left out, splits a partly filled f shell, and may change the gap and this spectrum markedly.", "The onsets share the error of HSE06's gap. We have no test on such magnets, and in our tests on four magnetic dioxides of actinides HSE06 missed the measured gap by 0.3 eV on average.", "The remaining notes are on the crystal's structure and ground state.", "The ground state's moments on uranium are the spins alone, without the orbital moments that spin–orbit coupling brings. The real moments on uranium, and their order, may be quite different, or they may vanish.", "In our tests on UO₂, CeO₂ and CeF₃, the gap in r²SCAN+U was about 1 to 3 eV too narrow (against the measured gaps in Chen and Kaltsoyannis, J. Phys. Chem. C 126, 11426, 2022; Lukens et al., Chemical Science, 2023; and Itoh et al., Journal of Luminescence, 2009).", "r²SCAN+U can choose the wrong magnetic order, or give one to a crystal that really has none."], "caution": "Some of these results are doubtful; see the notes after them.", "structure": {"cell": {"a": 8.022, "c": 13.757}, "sites": [["Hg", "2b", 0, 0, 0], ["In", "2c", "1/3", "2/3", 0.25], ["U", "2d", "2/3", "1/3", 0.25], ["Br", "12i", 0.0494, 0.3974, 0.6372]], "relaxed_in": "r²SCAN+U (U = 1 eV on uranium)", "starting_structure": "a calculated one from the Alexandria database"}, "values": {"refractive_index_at_long_wavelengths": 2.17, "electronic_permittivity": 4.72, "refractive_index_at_589_nm": 1.77, "refractive_index_at_589_nm_by_polarisation": {"across c": 1.76, "along c": 1.96}, "birefringence_at_long_wavelengths": 0.129, "birefringence_at_589_nm": 0.374, "abbe_number": null, "onset_of_direct_absorption_at_1_per_μm_eV": 1.38, "onset_above_band_gap_eV": 0.04, "onset_of_direct_absorption_at_10_per_μm_eV": 1.5, "direct_absorption_at_589_nm_per_μm": 23, "efficiency_of_an_ideal_solar_cell_0.5_μm_thick_by_direct_absorption_percent": 26.8}, "ground_state": {"method": "r²SCAN+U", "program": "dft", "energy_above_hull_meV_per_atom": 195, "magnetic_order": "antiferromagnetic"}, "notes_on_the_results": {"notes": ["Every transition is moved up by 0.56 eV, which makes the least direct gap 1.34 eV, as in HSE06. That is also its band gap.", "The transition across r²SCAN+U's least direct gap is forbidden or nearly so: its Kane energy 2|p|²/m is under 0.01 eV. The first transition at that point whose mean Kane energy is 1 eV or more lies 2.93 eV higher.", "The polarisations' onsets lie close together: their spread, from where one reaches 1 per μm to where all do, is 0.03 eV.", "Up to 8 eV, the mean ε₂, smoothed by 0.1 eV, has 8 peaks, of which the lowest in energy and the most prominent are 4.6 at 1.6 eV, 3.3 at 2.1 eV, 5.2 at 4.9 eV and 4.7 at 6.9 eV.", "Light of 589 nm lies above the direct gap, so the index there is the real part of a complex one, which we haven't tested and which can change fast with the wavelength. The mean index doesn't rise from 656 nm to 486, where it is 2.46 and 2.07, so it has no Abbe number.", "Sunlight (AM1.5G) offers 35.1 mA/cm² above the band gap of 1.34 eV, of which a film 500 nm thick on a mirror, with no reflection at its front, absorbs 28.1. With only the radiative loss of a perfect absorber with that gap, a film's efficiency would be 26.8%.", "In a magnet one shift for all transitions is crude, and those within an ion's own shell, which colour many such crystals, are missing. With uranium, spin–orbit coupling could lower the edge by anything from almost nothing to about 1.2 eV, and no value from this spectrum is corrected for that. If p, d or f levels of Hg and uranium form a band edge, spin–orbit coupling mixes them, which can brighten a weak or forbidden transition, though not one that parity forbids. r²SCAN+U misplaces the f levels of uranium, so the transitions from or to them are unreliable.", "The order of its spins splits polarisations that the given structure makes alike, so the spread of the onsets is unsure, and the birefringence may owe something to that order.", "The remaining notes are on the crystal's structure and ground state.", "The ground state's band edges weren't searched for again with spin–orbit coupling, so its gap with that may be too wide."]}, "run_times": {"this_property": ["HSE06 single point with band energies, 2 runs (36 atoms, 4 k-points, bands at 6 k-points, spin-polarised): 2.4 to 2.9 h each on 32 vCPUs (Intel Xeon).", "PBEsol+U single point, 2 runs (36 atoms, 2 k-points, spin-polarised): 58 s to 16 min each on 4 vCPUs (Intel Xeon).", "PBEsol+U search for the lowest filling of the orbitals (36 atoms, 2 k-points, spin-polarised, light settings): 9.2 min on 16 vCPUs (Intel Xeon).", "HSE06 single point with band energies, with its SCF unconverged (36 atoms, 4 k-points, bands at 6 k-points, spin-polarised): 10 min on 32 vCPUs (Intel Xeon).", "r²SCAN+U single point with independent-particle optics (36 atoms, 54 k-points, 300 empty bands, k·p interpolation between the k-points, spin-polarised): 2.6 h on 32 vCPUs (AMD EPYC).", "r²SCAN+U single point with independent-particle optics (36 atoms, 54 k-points, 1 k-point for the optics, 113 empty bands, spin-polarised): 6.9 min on 16 vCPUs (Intel Xeon).", "Together these used 263 vCPU-hours."]}}